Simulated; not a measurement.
{"material": "amorphous Zr₂Al₂O₇", "defect": "In in place of Al", "method": "These results are calculated by density functional theory, in the hybrid HSE06 unless a key names another functional. The film is modelled by 6 periodic cells, with no surface, which were chosen from 8 for a low energy and a wide gap. First the learned potential PET-MAD-S 1.6 quenched them from the melt at about 60 K/ps, with springs to keep hot anions from pairing. r²SCAN then aged each by keeping whichever of over 100 local disturbances lowered it, and r²SCAN+rVV10 relaxed it to zero stress. Plain r²SCAN then relaxed its atoms once more. Each site is a random Al atom of a cell. The film only relaxes about the defect, and isn't melted or annealed with it, so an impurity that was there during growth may be bonded otherwise. Our plane-wave PAW DFT code relaxed each charge at fixed volume and spin, first in r²SCAN (500 eV) from distorted starts and from the neighbouring charges' structures, and then in HSE06 (450 eV) from the best of those, at Γ. Spin–orbit coupling and zero-point motion are left out. Charged cells have Kumagai and Oba's correction, and vertical levels that of Gake et al., both in our own code, with the film's dielectric constants from perturbation theory in r²SCAN, at Γ in one to three of its cells.", "known_error": "In our tests, mostly on vacancies, H and main-group guests in oxides and nitrides, a site's thermodynamic level in HSE06 moved by 0.05 eV in VASP at the same structures (root mean square), by 0.2 in a cell four times as large, and by 0.2 with 60% more starts, which moved a mean of six sites by 0.1. Most hardly moved, and a few by 1 eV or more. Those starts moved HSE06's vertical levels by 0.4 eV, and formation energies in both HSE06 and r²SCAN by 0.2, apart from two sites in Si₃N₄. Where we compared them, HSE06's gaps of such cells lay from about 1.5 eV under measured ones (SiO₂ and AlN) to about 1 over (Nb₂O₅), so whether a level near an edge is in a real film's gap isn't settled.", "check_against_measurements": "In HSE06, eleven vertical levels in amorphous oxides were 0.9 eV from measured absorption, photoemission and detrapping energies (root mean square), which misses our bar of 0.6, though an absorption also has the attraction that these leave out. The error in a change was 1.2 eV, against 2.1 for predicting none. HSE06's thermodynamic levels in two silicate glasses failed against redox potentials in melts: under 80% of pairs were in order, and changes were worse than predicting none. A melt compensates each charge and these cells don't, and the errors follow the defect's charge, by about 1 eV for each unit.", "definitions": "A level is the Fermi level at which two relaxed charges are equal in energy, whatever barrier lies between them. A vertical level keeps the atoms of its first charge, and has no attraction between electron and hole. Each method's edges are its own highest filled and lowest empty levels of the same cell with nothing added. They can be tail states, and they and the film's own traps can lie on the miscoordinated atoms that a fast quench leaves. U is the level at which a charge gains an electron less that at which it loses one. It is given only at sites where every carrier is on or beside the defect, and the spin on the In changes in both steps with no bond between anions made or broken, so its mean needn't be the difference of the mean levels. A carrier counts as spread if under about half of it lies in a sphere of 15 atoms' volume. So small a cell can't hold a shallow, hydrogen-like state. A state with no unpaired electron is spin-restricted. Each method has its own state of each charge, which is the lowest that it found, except that one with a spread carrier has to be 0.7 eV lower to count, and one with a carrier trapped elsewhere 0.5 eV. Charges that weren't tried can be lower, as the film itself can trap further carriers. A bond is any contact within 0.45 Å of the covalent radii's sum that no third atom bridges at over 80°. Formation energies have the Fermi level at the method's own valence edge, and exchange atoms with tetragonal In and fcc Al. They leave out what the glass itself gained, where undoing the defect shows a gain. If the In held all the change, its formal valence would be the charge plus 3.", "charges_tried": ["+1", "0", "−1", "−2"], "sites": 6, "levels": [{"charges": "+1/0", "above_valence_edge_in_hse06_ev": {"mean": 0.81, "standard_deviation": 0.19, "sites": 6}, "below_conduction_edge_in_hse06_ev": {"mean": 4.46, "standard_deviation": 0.39, "sites": 6}, "above_valence_edge_by_site_in_hse06_ev": [0.7, 0.53, 1.08, 0.94, 0.8, 0.79], "above_valence_edge_where_all_carriers_are_on_or_beside_the_defect_in_hse06_ev": {"mean": 0.68, "standard_deviation": 0.13, "sites": 3}, "above_valence_edge_in_r2scan_ev": {"mean": 0.13, "standard_deviation": 0.17, "sites": 6}, "notes_on_hse06": ["At 3 of the 6 sites the spin changes on the atoms beside the In, and hardly on the In itself.", "At 3 of the 6 sites a carrier lies mainly on the film's atoms beyond the defect's first neighbours at charge +1, in a trap that the film has anyway or that the defect made."]}, {"charges": "0/−1", "above_valence_edge_in_hse06_ev": {"mean": 4.63, "standard_deviation": 0.34, "sites": 6}, "below_conduction_edge_in_hse06_ev": {"mean": 0.65, "standard_deviation": 0.3, "sites": 6}, "above_valence_edge_by_site_in_hse06_ev": [4.87, 4.82, 4.41, 4.02, 4.75, 4.88], "above_valence_edge_where_all_carriers_are_on_or_beside_the_defect_in_hse06_ev": {"mean": 4.51, "standard_deviation": 0.38, "sites": 4}, "above_valence_edge_in_r2scan_ev": {"mean": 3.92, "standard_deviation": 0.47, "sites": 6}, "notes_on_hse06": ["At 2 of the 6 sites a carrier lies mainly on the film's atoms beyond the defect's first neighbours at charge −1, in a trap that the film has anyway or that the defect made."]}, {"charges": "−1/−2", "above_valence_edge_in_hse06_ev": {"mean": 4.02, "standard_deviation": 0.37, "sites": 6}, "below_conduction_edge_in_hse06_ev": {"mean": 1.25, "standard_deviation": 0.47, "sites": 6}, "above_valence_edge_by_site_in_hse06_ev": [3.6, 4.13, 4.54, 3.69, 3.82, 4.32], "above_valence_edge_where_all_carriers_are_on_or_beside_the_defect_in_hse06_ev": {"mean": 3.91, "standard_deviation": 0.43, "sites": 4}, "above_valence_edge_in_r2scan_ev": {"mean": 3.09, "standard_deviation": 0.37, "sites": 6}, "notes_on_hse06": ["At 2 of the 6 sites a carrier lies mainly on the film's atoms beyond the defect's first neighbours at charge −1, in a trap that the film has anyway or that the defect made."]}, {"charges": "0/−2", "above_valence_edge_in_hse06_ev": {"mean": 4.32, "standard_deviation": 0.26, "sites": 6}, "below_conduction_edge_in_hse06_ev": {"mean": 0.95, "standard_deviation": 0.31, "sites": 6}, "above_valence_edge_by_site_in_hse06_ev": [4.24, 4.48, 4.47, 3.86, 4.29, 4.6], "above_valence_edge_in_r2scan_ev": {"mean": 3.51, "standard_deviation": 0.27, "sites": 6}}], "vertical_levels": [{"from_charge": "+1", "to_charge": "0", "above_valence_edge_in_hse06_ev": {"mean": 2.27, "standard_deviation": 0.26, "sites": 3}, "below_conduction_edge_in_hse06_ev": {"mean": 3.21, "standard_deviation": 0.22, "sites": 3}, "above_valence_edge_by_site_in_hse06_ev": [2.5, 1.99, null, null, null, 2.3], "notes_on_hse06": ["At 3 of the 6 sites there is no value, as a carrier lay away from the defect, the orbital nearest the gap wasn't the defect's, the changed state wasn't found on it, or a calculation failed. The mean leaves such sites out."]}, {"from_charge": "0", "to_charge": "+1", "above_valence_edge_in_hse06_ev": {"mean": -0.25, "sites": 1}, "below_conduction_edge_in_hse06_ev": {"mean": 5.68, "sites": 1}, "above_valence_edge_by_site_in_hse06_ev": [null, null, null, null, null, -0.25], "notes_on_hse06": ["At 5 of the 6 sites there is no value, as a carrier lay away from the defect, the orbital nearest the gap wasn't the defect's, the changed state wasn't found on it, or a calculation failed. The mean leaves such sites out.", "At 1 of the 6 sites it lies within the valence band."]}, {"from_charge": "−1", "to_charge": "0", "above_valence_edge_in_hse06_ev": {"mean": 2.85, "standard_deviation": 0.35, "sites": 4}, "below_conduction_edge_in_hse06_ev": {"mean": 2.34, "standard_deviation": 0.57, "sites": 4}, "above_valence_edge_by_site_in_hse06_ev": [2.51, null, 3.12, 2.59, 3.17, null], "notes_on_hse06": ["At 2 of the 6 sites there is no value, as a carrier lay away from the defect, the orbital nearest the gap wasn't the defect's, the changed state wasn't found on it, or a calculation failed. The mean leaves such sites out."]}, {"from_charge": "−1", "to_charge": "−2", "above_valence_edge_in_hse06_ev": {"mean": 5.14, "standard_deviation": 0.26, "sites": 3}, "below_conduction_edge_in_hse06_ev": {"mean": 0.09, "standard_deviation": 0.49, "sites": 3}, "above_valence_edge_by_site_in_hse06_ev": [5.05, null, null, 4.93, 5.43, null], "notes_on_hse06": ["At 3 of the 6 sites there is no value, as a carrier lay away from the defect, the orbital nearest the gap wasn't the defect's, the changed state wasn't found on it, or a calculation failed. The mean leaves such sites out.", "At 1 of the 6 sites it lies within the conduction band."]}, {"from_charge": "−2", "to_charge": "−1", "above_valence_edge_in_hse06_ev": {"mean": 2.25, "standard_deviation": 0.61, "sites": 6}, "below_conduction_edge_in_hse06_ev": {"mean": 3.03, "standard_deviation": 0.79, "sites": 6}, "above_valence_edge_by_site_in_hse06_ev": [2.0, 1.61, 3.31, 2.48, 2.26, 1.8]}], "u_by_charge_in_hse06_ev": {"−1": {"mean": -0.6, "standard_deviation": 0.62, "sites": 4}}, "states_in_hse06": [{"charge": "+1", "sites_by_where_its_carriers_lie": {"on or beside the defect": 3, "some trapped elsewhere in the film": 3}, "sites_where_it_is_the_lowest_of_the_charges_tried_somewhere_in_the_gap": 6, "sites_by_unpaired_electrons": {"1": 6}, "sites_by_element_with_most_spin": {"O": 6}, "the_guests_spin_and_bonds_are_of": "the 3 of these sites with no carrier elsewhere", "spin_on_the_added_In_where_the_state_has_unpaired_electrons": {"mean": 0.0, "standard_deviation": 0.01, "sites": 3}, "bonds_of_the_added_In": {"O": {"mean_number": 5.7, "mean_length_angstrom": 2.12}}, "formation_energy_in_r2scan_ev": {"mean": 4.14, "standard_deviation": 0.26, "sites": 6}}, {"charge": "0", "sites_where_it_is_the_lowest_of_the_charges_tried_somewhere_in_the_gap": 6, "sites_by_unpaired_electrons": {"0": 6}, "bonds_of_the_added_In": {"O": {"mean_number": 5.5, "mean_length_angstrom": 2.14}}, "formation_energy_in_r2scan_ev": {"mean": 4.28, "standard_deviation": 0.29, "sites": 6}}, {"charge": "−1", "sites_by_where_its_carriers_lie": {"on or beside the defect": 4, "some trapped elsewhere in the film": 2}, "sites_where_it_is_the_lowest_of_the_charges_tried_somewhere_in_the_gap": 1, "sites_by_unpaired_electrons": {"1": 6}, "sites_by_element_with_most_spin": {"In": 3, "Zr": 3}, "the_guests_spin_and_bonds_are_of": "the 4 of these sites with no carrier elsewhere", "spin_on_the_added_In_where_the_state_has_unpaired_electrons": {"mean": 0.35, "standard_deviation": 0.12, "sites": 4}, "bonds_of_the_added_In": {"O": {"mean_number": 5.0, "mean_length_angstrom": 2.23}, "Zr": {"mean_number": 0.2, "mean_length_angstrom": 2.93}, "Al": {"mean_number": 0.2, "mean_length_angstrom": 2.82}}, "formation_energy_in_r2scan_ev": {"mean": 8.2, "standard_deviation": 0.55, "sites": 6}}, {"charge": "−2", "sites_by_where_its_carriers_lie": {"on or beside the defect": 6}, "sites_where_it_is_the_lowest_of_the_charges_tried_somewhere_in_the_gap": 6, "sites_by_unpaired_electrons": {"0": 6}, "bonds_of_the_added_In": {"O": {"mean_number": 3.8, "mean_length_angstrom": 2.24}, "Al": {"mean_number": 1.0, "mean_length_angstrom": 2.81}, "Zr": {"mean_number": 0.3, "mean_length_angstrom": 2.81}}, "formation_energy_in_r2scan_ev": {"mean": 11.29, "standard_deviation": 0.64, "sites": 6}}], "film": {"cells": 6, "atoms_in_a_cell": {"Al": 20, "O": 70, "Zr": 20}, "atoms_of_all_its_cells_by_number_of_bonds_in_r2scan": {"Al": {"4": 47, "5": 56, "6": 17}, "O": {"2": 7, "3": 295, "4": 111, "5": 7}, "Zr": {"5": 6, "6": 38, "7": 58, "8": 18}}, "density_in_r2scan_rvv10_g_per_cm3": 4.6, "static_dielectric_constant_in_r2scan": 15.85, "electronic_dielectric_constant_in_r2scan": 3.96, "gap_in_hse06_ev": 5.27, "gap_in_r2scan_ev": 4.08, "cells_found_to_trap_one_hole_stably_with_nothing_added_in_hse06": "6 of 6", "level_of_that_hole_above_valence_edge_in_hse06_ev": {"mean": 0.92, "standard_deviation": 0.11, "sites": 6}, "cells_found_to_trap_one_electron_stably_with_nothing_added_in_hse06": "6 of 6", "level_of_that_electron_above_valence_edge_in_hse06_ev": {"mean": 4.69, "standard_deviation": 0.18, "sites": 6}}, "run_times": ["a batch of r²SCAN relaxations in our DFT code, 107 runs (110 atoms): 10 to 762 s each on 16 vCPUs (AMD EPYC).", "a batch of HSE06 relaxations in our DFT code, 44 runs (110 atoms): 34 to 827 s each on 16 vCPUs (AMD EPYC, Intel Xeon).", "a batch of HSE06 single points in our DFT code, 6 runs (110 atoms): 88 to 273 s each on 16 vCPUs (AMD EPYC)."]}